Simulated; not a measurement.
{"what": "Modifying a surface, as before an etch: OH replaced by F, on Si(100)-(2×1), with one OH and one H on each dimer, and every OH on the same side of the row", "coverage": "3 exchanges in the cell, which is 2.5 per nm², or 3/8 for each (1×1) cell of the unreconstructed face", "series": "The coverage changes, through 1, 2, 3 and 4 in the cell.", "method": "Plane-wave PAW DFT in our DFT code, with a smooth cutoff centred on 570 eV, a Γ-centred 3×3 mesh, a dipole correction, and Gaussian smearing of 0.02 eV, extrapolated to zero. Slabs and gases were relaxed in r²SCAN+rVV10. RPBE, rev-vdW-DF2 and HSE06 are single points on the r²SCAN+rVV10 structures and lattice, and of those only rev-vdW-DF2 has dispersion. The cell keeps the untreated lattice, so a modified layer can be strained. Energies have no zero-point, thermal or spin–orbit terms, and none is a barrier. Each slab's energy had a search for lower electronic states, spin-polarised ones included (a lighter one in HSE06). Each gas is the lowest of a few shapes, in each functional's own lowest spin, which needn't be the measured ground state.", "starting_surface": "H₂₄O₄Si₅₆, over 118.2 Å². The slab was cut from the bulk crystal, with 7 atomic layers and an H-capped back. The lowest 2 layers and their H are held. The best arrangements from annealing with the learned potential PET-MAD-S were at most 0.01 eV lower in DFT.", "search": "Basin hopping with short anneals, on the learned potentials PET-MAD-XS and PET-MAD-S (1.6), which have no spin, tried 4,084 structures, with the added atoms on the surface, in its bonds and beneath it. The lowest structures on like materials and with other added elements were also tried here, first on a learned potential. The surface's own atoms could move, but none was added or lost beyond the exchange, which fixes only the net composition. A structure didn't count if a molecule had come off (but for a hydride that hydrogen bonds hold), if two like added atoms had bonded, if one lay among the held atoms, or if it stood over 6 Å above the starting top. Nor did one in which another OH had come apart, though that can be downhill by itself. DFT calculated 9 of them and relaxed 9, with PET-MAD-S choosing the optimiser's steps. The lowest in this cell needn't be the real surface's form, nor one that it can reach.", "known_errors": "This kind's check against measurements passed for structures, and missed for energies and levels. In r²SCAN+rVV10, 25 bond lengths of adatoms on metals, Si and Ge were off by a mean 1.3% (0.03 Å), and the commonest site was right in all 30 layers, though for I on Ni(100) the lowest structure was a rebuilt one, and not the measured overlayer. It overbound H, O, Cl and I on metals by a mean 12% of the bond to the free atom (0.41 eV in 14 cases, against a mark of 8%), and by 28% in the four with a halogen. On those 14, rev-vdW-DF2 erred by 12% and RPBE by 5%. They take the lowest calculated coverage, which can be below the measured one. In r²SCAN+rVV10, eight changes of a work function, ionisation energy or electron affinity were off by a mean 38% (0.51 eV, against a mark of 25%), and 11 of 12 measured signs were right. The largest error was 87% (2.6 eV), for O on diamond, where the search found a rebuilt layer that the real surface needn't have. No binding energy was checked on a semiconductor. Against nine measured enthalpies of reactions among main-group gases, the bare electronic energies were off by a mean 2% (0.16 eV) in r²SCAN+rVV10, 8% in RPBE, 5% in rev-vdW-DF2 and 2% in HSE06. Against four of tungsten's fluorides, which also lack spin–orbit coupling, r²SCAN+rVV10 overbound by a mean 7% (0.9 eV). Removal energies haven't been checked against measurements, and aren't etch rates. They can jump by several eV between coverages, with how well the hole heals. Of about 1,600 whose remaining atoms another calculation also reached, a fifth were over 10% lower with the rest in its lowest known form. RPBE's removal energies can be far below the others'. In one test each on Si, TiN and HfO₂, relaxing the slabs in RPBE at its own volume raised them by 1, 5 and 19% (up to 0.65 eV), which closed under a fifth of that difference. A second search, twice as hard and from another seed, ended over 0.05 eV a cell above or below the first in 3 of 78 plain overlayers, and in 33 of 76 rebuilt layers. Those 33 differed by a median 3% of the mean reaction energy (0.04 eV), and four by over 10%. On the same structures and one k-point, VASP differed from our DFT code by a mean 0.7% in both 173 reaction energies (0.01 eV) and 100 removal energies (0.03 eV).", "lowest_structure_in_r²SCAN+rVV10": "The added atoms lie on the surface, and break none of its back bonds.", "reaction_energies_eV (negative is downhill)": [{"reaction": "OH(surface) + HF(g) → F(surface) + H₂O(g)", "mean_from_the_starting_surface": {"r²SCAN+rVV10": -0.36, "RPBE": -0.39, "rev-vdW-DF2": -0.33, "HSE06": -0.36}, "methods_on_its_sign": "they agree", "mean_from_2_to_3_in_the_cell": {"r²SCAN+rVV10": -0.35, "RPBE": -0.39, "rev-vdW-DF2": -0.32, "HSE06": -0.35}}, {"reaction": "OH(surface) + 1/2 F₂(g) → F(surface) + 1/2 O₂(g) + 1/2 H₂(g)", "mean_from_the_starting_surface": {"r²SCAN+rVV10": -0.69, "RPBE": -0.73, "rev-vdW-DF2": -0.62, "HSE06": -0.65}, "methods_on_its_sign": "they agree"}], "taking_off_an_atom": {"about": "The energy to take one atom of the surface into the gas, alone or with ligands from within 5 Å. PET-MAD-S ranked up to 12 unlike atoms that have enough within that reach, mostly with only their own and the nearest others, and DFT relaxed what the easiest of those left behind. That had no further search, so each value is an upper bound on its reaction's energy in this cell. A lone atom was taken from a modified site. Bonds and moves are net changes, since a like atom can drop into the hole. Only these products were tried.", "from_this_surface": [{"leaves_as": "SiF(g)", "its_unpaired_electrons_in_r²SCAN+rVV10": 1, "energy_eV": {"r²SCAN+rVV10": 6.16, "RPBE": 5.25, "rev-vdW-DF2": 5.64, "HSE06": 6.09}, "methods_on_the_sign": "they agree", "bonds_cut": {"Si–Si": 3}, "its_ligands": "It had 1 of its 1 ligand already. For this product no atom was tried with its neighbours' ligands, which could cost less.", "atoms_tried": 3, "largest_move_of_the_rest_Å": 1.53}, {"leaves_as": "SiF₂(g)", "its_unpaired_electrons_in_r²SCAN+rVV10": 0, "energy_eV": {"r²SCAN+rVV10": 5.21, "RPBE": 4.09, "rev-vdW-DF2": 4.47, "HSE06": 5.09}, "methods_on_the_sign": "they agree", "bonds_cut": {"Si–Si": 3, "Si–F": 1}, "its_ligands": "It had 1 of its 2 ligands, and took 1 from other atoms.", "atoms_tried": 10, "largest_move_of_the_rest_Å": 1.19}], "from_the_starting_surface": [{"leaves_as": "SiH(g)", "its_unpaired_electrons_in_r²SCAN+rVV10": 1, "energy_eV": {"r²SCAN+rVV10": 6.89, "RPBE": 5.98, "rev-vdW-DF2": 6.42, "HSE06": 6.82}, "methods_on_the_sign": "they agree", "bonds_cut": {"Si–Si": 3}, "its_ligands": "It had 1 of its 1 ligand already. For this product no atom was tried with its neighbours' ligands, which could cost less.", "atoms_tried": 1, "largest_move_of_the_rest_Å": 0.81}]}, "the_modified_layer": {"about": "All in r²SCAN+rVV10, as means over each group. For the surface's own atoms, two numbers are the values before and after the modification. Bonds are judged by distance. A back bond joins two of the starting surface's atoms, other than H and terminal groups, and counts as broken once it's 25% longer or another atom has gone into it. ICOHP (more negative for a stronger covalent bond, and not a bond energy) and the bond order ICOBI come from our DFT code's own, still provisional projection, and compare only between bonds of the same elements. Bader's charges are left out where their basins are in doubt. Löwdin's depend on the projection, and show only trends.", "added_atoms": [{"atoms": "3 F, bonded to 1 Si", "height_over_those_Å": 1.51, "Bader_charge_e": -0.88, "Löwdin_charge_e": -0.48, "F–Si": {"length_Å": 1.613, "ICOHP_eV": -7.95, "ICOBI": 0.65}}], "lowest_and_highest_added_atom_over_the_starting_top_Å": [-0.56, -0.54], "mean_distance_to_the_nearest_like_added_atom_Å": {"F": 5.18}, "the_surface's_atoms": [{"atoms": "3 Si, bonded to 1 F of the added atoms", "rise_Å": -0.03, "Bader_charge_e": [0.81, 0.81], "change_of_Löwdin_charge_e": 0.24, "back_bonds_an_atom": {"before": 3.0, "kept": 3.0}, "kept_back_bonds": {"to": "Si", "length_Å": [2.379, 2.376], "ICOHP_eV": [-5.39, -5.48], "ICOBI": [0.895, 0.889]}}], "broken_back_bonds_in_the_cell": 0}, "levels_eV": {"about": "The edges are the highest filled and lowest empty levels on the mesh, from the vacuum over the top face. The whole slab's are often states of its untreated back, so the upper half's take only levels with a third or more of their weight above about the starting slab's middle, and can jump by 1 eV or more as a level crosses that share. They are a thin slab's, which may be surface states, and aren't the bulk's ionisation energy or electron affinity.", "edges": {"r²SCAN+rVV10": {"before": {"whole_slab": [-4.9, -3.56], "upper_half": [-4.9, -3.56]}, "after": {"whole_slab": [-5.64, -4.31], "upper_half": [-5.64, -4.31]}}, "HSE06": {"before": {"whole_slab": [-5.19, -3.41], "upper_half": [-5.19, -3.41]}, "after": {"whole_slab": [-5.94, -4.17], "upper_half": [-5.94, -4.17]}}}, "rise_of_the_vacuum_level_over_the_held_atoms'_potential": {"r²SCAN+rVV10": 0.75, "RPBE": 0.72, "rev-vdW-DF2": 0.72, "HSE06": 0.76}}, "other_structures": {"others_that_r²SCAN+rVV10_relaxed_to_within_0.01_to_0.2_eV_a_cell": 5}, "structure": {"about": "Relaxed in r²SCAN+rVV10, in Cartesian Å, and without its 56 deepest atoms.", "cell": [[10.872, 0.0, 0.0], [0.0, 10.872, 0.0], [0.0, 0.0, 30.0]], "added": ["F 2.84 5.30 12.44", "F 8.26 10.76 12.43", "F 2.66 0.16 12.42"], "others": ["H 4.88 2.28 13.03", "O 5.46 2.82 12.48", "H 10.73 8.29 12.35", "H 0.15 2.58 12.35", "H 8.03 5.56 12.34", "H 5.56 8.03 12.34", "Si 4.95 3.20 10.95", "Si 7.65 5.94 10.95", "Si 5.94 7.64 10.95", "Si 10.37 8.65 10.95", "Si 0.50 2.22 10.94", "Si 8.67 10.36 10.92", "Si 3.23 4.92 10.92", "Si 2.21 0.53 10.91", "Si 1.29 9.57 9.73", "Si 6.73 4.15 9.73", "Si 4.15 6.73 9.73", "Si 9.44 6.87 9.73", "Si 9.58 1.30 9.73", "Si 1.42 4.02 9.72", "Si 6.86 9.43 9.72", "Si 4.02 1.43 9.70"]}, "run_times": ["r²SCAN+rVV10 relaxation of the starting surface in our DFT code, with other functionals' single points (84 atoms): 298 s on 16 vCPUs (AMD EPYC).", "r²SCAN+rVV10 relaxations of a gas in our DFT code, with other functionals' single points, 8 runs (2 to 3 atoms): 29 to 1,851 s each on 8 vCPUs (AMD EPYC).", "r²SCAN+rVV10 relaxations with the treatment undone, in our DFT code (84 atoms): 302 s on 16 vCPUs (AMD EPYC).", "r²SCAN+rVV10 relaxations of the surfaces that products leave behind, in our DFT code, with other functionals' single points, 2 runs (79 to 82 atoms): 1,045 to 2,898 s each on 16 vCPUs (AMD EPYC).", "HSE06 single points in our DFT code, from r²SCAN+rVV10's states (84 atoms): 50 s on one H100.", "basin hopping on the learned potentials PET-MAD-XS and PET-MAD-S (1.6), 2 runs (81 atoms): 706 to 910 s each on 16 vCPUs (AMD EPYC, Intel Xeon).", "r²SCAN+rVV10 relaxations of a coverage's candidates in our DFT code, with other functionals' single points, 2 runs (81 atoms): 629 to 690 s each on 16 vCPUs (AMD EPYC, AMD EPYC 9755).", "relaxations with a learned potential, and not DFT, 2 runs (81 atoms): 1 s each on one shared H100.", "HSE06 single points in our DFT code, from r²SCAN+rVV10's states (81 atoms): 67 s on one H200."]}